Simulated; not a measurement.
{"formula": "LiHI3", "space_group": "P-1", "property": "spin–orbit splittings at the band edges", "method": {"name": "r²SCAN with spin–orbit coupling", "program": "dft", "known_error": "In our tests on 11 semiconductors with no atom heavier than tellurium, r²SCAN's split-off energies were typically 5% under the measured ones (in Carrier and Wei, arXiv:cond-mat/0403409), while its gaps are usually too narrow, and its spin splittings have had only one test against measurement (Sakano et al., arXiv:1205.3005)."}, "notes": ["The bands, and so the gap, were made self-consistent with spin–orbit coupling, with no atom moved.", "The crystal has an inversion, which with time reversal keeps every level twofold, so no band's spins are split.", "Coordinates of k are in the reciprocal axes of the conventional cell.", "The remaining notes are on the crystal's structure and ground state.", "The gap of a halide in r²SCAN+rVV10 is typically 25 to 35% too narrow, by our tests.", "With spin–orbit coupling a gap in r²SCAN+rVV10 is usually too narrow, so it needn't be nearer the real one than the gap without."], "caution": "The crystal's structure or ground state is in some doubt; see the notes after the results.", "structure": {"cell": {"a": 4.405, "b": 5.608, "c": 12.575, "alpha": 96.59, "beta": 83.86, "gamma": 89.87}, "sites": [["Li", "2i", 0.2742, 0.2404, 0.4571], ["H", "2i", 0.2363, 0.6147, 0.8282], ["I", "2i", 0.1386, 0.8487, 0.7679], ["I", "2i", 0.2702, 0.725, 0.4043], ["I", "2i", 0.5963, 0.692, 0.0662]], "relaxed_in": "r²SCAN+rVV10", "starting_structure": "a calculated one from the Alexandria database"}, "values": {"r²SCAN_gap_without_the_coupling_eV": 1.89, "r²SCAN_gap_with_the_coupling_eV": 1.68, "valence_top_at": "zone-boundary point k = (0.5, −0.5, 0.5)", "conduction_bottom_at": "zone-boundary point k = (0.5, 0, 0.5)", "valence_spin_splitting_meV": 0, "valence_spin_splitting_coefficient_α_eV_Å": 0, "conduction_spin_splitting_meV": 0, "conduction_spin_splitting_coefficient_α_eV_Å": 0}, "ground_state": {"method": "r²SCAN+rVV10", "program": "dft", "energy_above_hull_meV_per_atom": 26, "magnetic_order": "none"}, "notes_on_the_results": {"notes": ["Without the coupling, neither edge is a threefold level that lies clear of the other bands, so no split-off energy is given.", "The remaining notes are on the crystal's structure and ground state.", "The crystal's relaxation moved far from the starting structure."]}, "run_times": {"this_property": ["r²SCAN single point (10 atoms, 32 k-points): 12 s on 4 vCPUs (Intel Xeon).", "r²SCAN single point (10 atoms, 160 k-points): 21 s on 16 vCPUs (Intel Xeon).", "r²SCAN single point with band energies, 2 runs (10 atoms, 32 k-points): 10 s (bands at 89 k-points) and 11 s (bands at 140 k-points) on 16 vCPUs (Intel Xeon).", "r²SCAN single point with band energies, 2 runs (10 atoms, 32 k-points): 17 s (bands at 15 k-points) and 24 s (bands at 45 k-points) on 4 vCPUs (Intel Xeon).", "r²SCAN+SOC single point with band energies (10 atoms, 32 k-points, with a search for the band edges over many further k-points): 17 s on 16 vCPUs (Intel Xeon).", "Together these used 19 vCPU-minutes."]}}